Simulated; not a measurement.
{"formula": "BN", "space_group": "F-43m", "property": "a dopant's or impurity's charge states, levels and formation energy", "of": {"defect": "interstitial Cr"}, "series": ["Guests between the atoms in BN (F-43m)", "Cr between the atoms in different crystals"], "results": {"r²SCAN": {"method": {"name": "r²SCAN supercell at one k-point, searched from several starting structures in PBEsol, corrected for its size, and set against HSE06's band edges, with the energies of the states that are stable or nearly so from a larger supercell of 280 atoms", "program": "VASP 6.6.1 for the supercells and the alignment of the band edges, and our DFT code for the host's permittivities, gap in HSE06 and competing phases, with our own scripts for the search, the relaxations and the size correction", "known_error": "As it's run here, against 10 measured levels of interstitials (all in Si or Ge), this method was 0.08 eV off on average, or 7% of the gap (18% at worst), where guessing mid-gap is 27% off. Any that it didn't find in the gap (2) count as at its edge. That passed our mark. The tests of the method as it's run here weren't blind: the calculation, and our rules for which values count, were refined after results on those cases had been seen, though nothing was fitted to them. Formation energies were checked only for 8 interstitial 3d metals in Si, and were 0.43 eV (16%) from measured ones on average, and mostly too low.", "formation_energies": "They are VASP's, all lowered by 0.11 eV, which is our DFT code's difference from it on single points at a charge of +1, each with its own elements. That is because VASP's PAW files here are lighter."}, "values": {"host_band_gap_in_HSE06_eV": 5.79, "stable_charges": [3, 2, 1, 0], "transition_levels": [{"charges": "+3/+2", "above_valence_band_eV": 0.3, "below_conduction_band_eV": 5.49}, {"charges": "+2/+1", "above_valence_band_eV": 1.61, "below_conduction_band_eV": 4.18}, {"charges": "+1/0", "above_valence_band_eV": 3.04, "below_conduction_band_eV": 2.75}], "formation_energy_with_fermi_level_at_valence_band_top_eV": {"+3": 8.52, "+2": 8.82, "+1": 10.44, "0": 13.48, "-1": 19.46, "-2": 25.08}, "formation_energy_with_fermi_level_in_mid_gap_eV": 13.33, "growth_for_these_energies": {"favours_the_defect": "most", "chemical_potentials_from_elements_at_0_K_eV": {"Cr": 0.0}, "in_equilibrium_with": ["elemental Cr"]}, "unpaired_electrons": {"+3": 3, "+2": 2, "+1": 1, "0": 0}, "capture_of_a_carrier": {"charge_before": 0, "captures": "hole", "zero_phonon_line_eV": 3.04, "relaxation_energy_eV": 0.61, "mean_phonon_energy_meV": 132, "huang_rhys_factor": 4.6, "classical_barrier_to_nonradiative_capture_eV": 2.42, "emission_peak_if_radiative_eV": 2.43, "emission_width_at_300_K_eV": 0.67}}, "bader_charges": {"method": "Bader's partition of r²SCAN's density in our DFT code, on VASP's structures and spins, in units of e. They are usually much smaller than formal charges.", "by_the_cell's_charge": {"+3": {"guest": 1.4, "nearest_neighbours": [{"element": "B", "count": 4, "mean_charge": 2.16, "in_the_perfect_crystal": 2.26}, {"element": "N", "count": 6, "mean_charge": -2.06, "in_the_perfect_crystal": -2.26}]}, "+2": {"guest": 1.11, "nearest_neighbours": [{"element": "B", "count": 4, "mean_charge": 2.1, "in_the_perfect_crystal": 2.26}, {"element": "N", "count": 6, "mean_charge": -2.1, "in_the_perfect_crystal": -2.26}]}, "+1": {"guest": 0.83, "nearest_neighbours": [{"element": "B", "count": 4, "mean_charge": 2.05, "in_the_perfect_crystal": 2.26}, {"element": "N", "count": 6, "mean_charge": -2.14, "in_the_perfect_crystal": -2.26}]}, "0": {"guest": 0.61, "nearest_neighbours": [{"element": "B", "count": 4, "mean_charge": 1.97, "in_the_perfect_crystal": 2.26}, {"element": "N", "count": 6, "mean_charge": -2.16, "in_the_perfect_crystal": -2.26}]}}}, "second_code": {"method": "Our DFT code repeated the stable states in r²SCAN as single points on VASP's structures and spins, with its own PAW files and its own energies of the elements. It then searched each for a lower electronic state, with the spin free and the atoms held. The structures, the band edges, any change in a larger supercell and any hydrogen-like estimate are taken from the first calculation, so those aren't checked.", "levels_above_valence_band": {"(+3/+2)": {"VASP_eV": 0.3, "dft_eV": 0.32, "difference_as_percent_of_the_gap": 0.2}, "(+2/+1)": {"VASP_eV": 1.61, "dft_eV": 1.61, "difference_as_percent_of_the_gap": 0.0}, "(+1/0)": {"VASP_eV": 3.04, "dft_eV": 3.04, "difference_as_percent_of_the_gap": -0.1}}, "formation_energy_from_the_elements_in_mid_gap": {"VASP_eV": 13.44, "dft_eV": 13.33, "difference_as_percent": -0.8}, "search_by_charge": {"+3": "It found no state more than 0.05 eV lower.", "+2": "It found no state more than 0.05 eV lower.", "+1": "It found no state more than 0.05 eV lower.", "0": "It found no state more than 0.05 eV lower."}}, "g0w0": {"method": "Our DFT code ran G₀W₀ from r²SCAN, without spin–orbit coupling, on the host's own cell, with a k-mesh of 6×6×6, and on the defect's closed shells, with the supercell's 128 sites and one k-point. A closed shell's quasiparticle gives the level with the atoms held, and our own code corrects that for the cell's size, taking its charge as a point. VASP's energy of the relaxation that follows is added where an electron leaves, and subtracted where one arrives. A level that takes several electrons at once is the mean of its steps. These levels weren't converged in the cell's size or checked against measurements, and a d or f level can depend strongly on the functional from which G₀W₀ starts.", "host's_gap_eV": 6.64, "levels": {"(+1/0)": {"r²SCAN's_level_as_percent_of_HSE06's_gap": 53, "G₀W₀'s_level_above_its_valence_band_eV": 3.41, "as_percent_of_its_gap": 51, "steps": [{"from_charge": 0, "to_charge": 1, "G₀W₀'s_level_with_the_atoms_held_eV": 2.75, "r²SCAN's_relaxation_energy_eV": 0.61, "change_in_a_larger_supercell_eV": 0.04}]}}}}, "HSE06": {"method": {"name": "HSE06 supercell at one k-point, with the atoms relaxed from where r²SCAN left them after a search in PBEsol, and corrected for its size, with r²SCAN's changes of energy in a larger supercell of 280 atoms", "program": "Our DFT code, after the semilocal runs in VASP 6.6.1, with our own scripts for the search, the relaxations and the size correction", "known_error": "As it's run here, against 9 measured levels of interstitials (all in Si or Ge), this method was 0.13 eV off on average, or 12% of the gap (28% at worst), where guessing mid-gap is 26% off. Any that it didn't find in the gap (2) count as at its edge. That missed our pass mark, since it lacked over a fifth of the levels. It gave no value for 1 more. The tests of the method as it's run here weren't blind: the calculation, and our rules for which values count, were refined after results on those cases had been seen, though nothing was fitted to them."}, "values": {"host_band_gap_eV": 5.79, "stable_charges": [3, 2, 1, 0, -2], "transition_levels": [{"charges": "+3/+2", "above_valence_band_eV": 0.1, "below_conduction_band_eV": 5.69}, {"charges": "+2/+1", "above_valence_band_eV": 1.46, "below_conduction_band_eV": 4.33}, {"charges": "+1/0", "above_valence_band_eV": 3.0, "below_conduction_band_eV": 2.79}, {"charges": "0/-2", "above_valence_band_eV": 5.7, "below_conduction_band_eV": 0.09}], "capture_of_a_carrier": {"charge_before": 0, "captures": "hole", "zero_phonon_line_eV": 3.0, "relaxation_energy_eV": 0.66, "mean_phonon_energy_meV": 130, "huang_rhys_factor": 5.1, "classical_barrier_to_nonradiative_capture_eV": 2.05, "emission_peak_if_radiative_eV": 2.33, "emission_width_at_300_K_eV": 0.7}}}, "DD-RSH-CAM": {"method": {"name": "DD-RSH-CAM supercell at one k-point, with the atoms relaxed from where r²SCAN left them after a search in PBEsol, and corrected for its size, with r²SCAN's changes of energy in a larger supercell of 280 atoms", "program": "Our DFT code, after the semilocal runs in VASP 6.6.1, with our own scripts for the search, the relaxations and the size correction", "known_error": "As it's run here, against 9 measured levels of interstitials (all in Si or Ge), this method was 0.23 eV off on average, or 20% of the gap (54% at worst), and mostly too high, where guessing mid-gap is 26% off. Any that it didn't find in the gap (2) count as at its edge. That missed our pass mark, since it lacked over a fifth of the levels. It gave no value for 1 more. The tests of the method as it's run here weren't blind: the calculation, and our rules for which values count, were refined after results on those cases had been seen, though nothing was fitted to them."}, "values": {"host_band_gap_eV": 6.54, "stable_charges": [3, 2, 1, 0, -2], "transition_levels": [{"charges": "+3/+2", "above_valence_band_eV": 0.89, "below_conduction_band_eV": 5.65}, {"charges": "+2/+1", "above_valence_band_eV": 2.16, "below_conduction_band_eV": 4.38}, {"charges": "+1/0", "above_valence_band_eV": 3.69, "below_conduction_band_eV": 2.85}, {"charges": "0/-2", "above_valence_band_eV": 6.21, "below_conduction_band_eV": 0.33}], "capture_of_a_carrier": {"charge_before": 0, "captures": "hole", "zero_phonon_line_eV": 3.69, "relaxation_energy_eV": 0.68, "mean_phonon_energy_meV": 135, "huang_rhys_factor": 5.1, "classical_barrier_to_nonradiative_capture_eV": 3.3, "emission_peak_if_radiative_eV": 3.0, "emission_width_at_300_K_eV": 0.72}}}}, "agreement": "The functionals r²SCAN, HSE06 and DD-RSH-CAM agree that this defect can turn positive (a donor level), but not on whether it can also turn negative (an acceptor level): in r²SCAN it is stable at a charge of +3, +2, +1 and 0; in HSE06 and DD-RSH-CAM at +3, +2, +1, 0 and −2. A level counts here however deep it is, and needn't dope the crystal. Of the levels that can be compared, (+3/+2) differs most: r²SCAN, HSE06 and DD-RSH-CAM put it 5%, 2% and 14% of the way up their gaps, and differ by 12% of the gap. These results aren't independent: the hybrids start from r²SCAN's structures and spins, or from each other's, and try no other charge, and r²SCAN takes HSE06's band edges.", "formation_energy_from_the_elements_in_mid_gap": {"about": "The guest comes from its element at 0 K, and any atom that it replaces returns to its own, so no compound limits their chemical potentials. The Fermi level is in the middle of HSE06's gap, and each method has its own lowest charge there. The elements have r²SCAN's structures and magnetic orders in each method, but for weak moments and moves worth under 0.05 eV, and any change that r²SCAN found in a larger supercell is added in each. Unless it's noted otherwise, the r²SCAN and rev-vdW-DF2 values are VASP's, shifted by our DFT code's difference from it on single points in r²SCAN. The HSE06 value comes from the same code and supercells as its levels, with no dispersion forces. The rev-vdW-DF2 value comes from single points in VASP on r²SCAN's structures and spins, at each charge within 0.5 eV of the lowest in r²SCAN. HSE06's and rev-vdW-DF2's formation energies haven't been checked against measurements. The charge in mid-gap is +1 in r²SCAN, +1 in HSE06, 0 in rev-vdW-DF2. HSE06's value rests on elemental Cr, and a hybrid is poorly suited to a magnetic metal.", "r²SCAN": {"program": "VASP, shifted towards our DFT code", "charge": 1, "energy_eV": 13.33}, "HSE06": {"program": "our DFT code", "charge": 1, "energy_eV": 13.3, "by_charge_with_fermi_level_at_valence_band_top_eV": {"+3": 8.84, "+2": 8.95, "+1": 10.41, "0": 13.4, "−2": 24.8}}, "rev-vdW-DF2": {"program": "VASP, shifted towards our DFT code", "charge": 0, "energy_eV": 13.05}, "agreement": {"on_the_sign": "they agree", "spread_eV": 0.28, "spread_as_percent_of_the_mean_size": 2}}, "explaining_quantities": {"about": "These are for the first supercell, and the charges that came out stable, except those whose energy is only an estimate. Each functional relaxes from the last one's structure, and stops once it's predicted to gain under 8 meV more (16 in r²SCAN, after its first step), so distances may be a few hundredths of an Å off its own minimum, or still the last one's. One k-point can split bonds that should be equal, by as much as 6% for a soft centre in a narrow gap, and so a splitting of that size doesn't show a real distortion. A guest's move off its site may be false too. Orbitals are Kohn–Sham ones at the supercell's one k-point, which misses the band edges, and count from that functional's own valence-band top with no correction for the cell's charge, so they aren't transition levels. The nearest atoms needn't all be bonded.", "host_band_edges_on_r²SCAN's_structure_with_the_mean_potentials_aligned": {"r²SCAN": {"valence_band_top_eV": 0.0, "conduction_band_bottom_eV": 4.98}, "HSE06": {"valence_band_top_eV": -0.7, "conduction_band_bottom_eV": 5.09}}, "host_static_permittivity_in_r²SCAN_principal_values": [6.9, 6.9, 6.9], "r²SCAN": {"moments_and_shares": "within VASP's atomic spheres", "by_charge": {"+3": {"nearest_atoms_Å": {"N": [1.86, 1.86, 1.87, 1.94, 1.95, 1.96], "B": [1.88, 1.88, 1.88, 1.9]}, "largest_move_of_a_host_atom_Å": 0.46, "the_cell's_moment_μB": 3, "moment_on_the_guest_μB": 2.09, "highest_filled_orbital": {"eV": -0.35, "percent_on_the_guest": 2}, "lowest_empty_orbital": {"eV": 1.22, "percent_on_the_guest": 62}}, "+2": {"nearest_atoms_Å": {"B": [1.82, 1.83, 1.87, 1.88], "N": [1.88, 1.88, 1.91, 1.95, 1.97, 1.97]}, "largest_move_of_a_host_atom_Å": 0.45, "the_cell's_moment_μB": 2, "moment_on_the_guest_μB": 1.42, "highest_filled_orbital": {"eV": 0.67, "percent_on_the_guest": 59}, "lowest_empty_orbital": {"eV": 1.85, "percent_on_the_guest": 63}}, "+1": {"nearest_atoms_Å": {"B": [1.78, 1.79, 1.86, 1.87], "N": [1.9, 1.92, 1.92, 1.96, 1.99, 1.99]}, "largest_move_of_a_host_atom_Å": 0.5, "the_cell's_moment_μB": 1, "moment_on_the_guest_μB": 0.74, "highest_filled_orbital": {"eV": 1.63, "percent_on_the_guest": 61}, "lowest_empty_orbital": {"eV": 2.8, "percent_on_the_guest": 67}}, "0": {"nearest_atoms_Å": {"B": [1.78, 1.8, 1.81, 1.83], "N": [1.94, 1.95, 1.95, 1.97, 1.99, 1.99]}, "largest_move_of_a_host_atom_Å": 0.43, "the_cell's_moment_μB": 0, "highest_filled_orbital": {"eV": 2.36, "percent_on_the_guest": 61}, "lowest_empty_orbital": {"eV": 5.47, "percent_on_the_guest": 17}}}}, "HSE06": {"moments_and_shares": "Hirshfeld's and Voronoi's, in our DFT code", "by_charge": {"+3": {"nearest_atoms_Å": {"N": [1.85, 1.85, 1.87, 1.94, 1.96, 1.96], "B": [1.89, 1.89, 1.9, 1.9]}, "largest_move_of_a_host_atom_Å": 0.47, "the_cell's_moment_μB": 3, "moment_on_the_guest_μB": 2.14, "highest_filled_orbital": {"eV": -0.39, "percent_on_the_guest": 1}, "lowest_empty_orbital": {"eV": 2.38, "percent_on_the_guest": 46}}, "+2": {"nearest_atoms_Å": {"B": [1.83, 1.83, 1.87, 1.89], "N": [1.87, 1.87, 1.91, 1.95, 1.96, 1.96]}, "largest_move_of_a_host_atom_Å": 0.45, "the_cell's_moment_μB": 2, "moment_on_the_guest_μB": 1.43, "highest_filled_orbital": {"eV": 0.44, "percent_on_the_guest": 48}, "lowest_empty_orbital": {"eV": 3.12, "percent_on_the_guest": 46}}, "+1": {"nearest_atoms_Å": {"B": [1.79, 1.79, 1.87, 1.87], "N": [1.9, 1.91, 1.91, 1.96, 1.98, 1.98]}, "largest_move_of_a_host_atom_Å": 0.5, "the_cell's_moment_μB": 1, "moment_on_the_guest_μB": 0.74, "highest_filled_orbital": {"eV": 1.5, "percent_on_the_guest": 48}, "lowest_empty_orbital": {"eV": 4.19, "percent_on_the_guest": 48}}, "0": {"nearest_atoms_Å": {"B": [1.78, 1.79, 1.8, 1.83], "N": [1.94, 1.95, 1.96, 1.97, 1.98, 1.99]}, "largest_move_of_a_host_atom_Å": 0.43, "the_cell's_moment_μB": 0, "highest_filled_orbital": {"eV": 2.28, "percent_on_the_guest": 48}, "lowest_empty_orbital": {"eV": 6.31, "percent_on_the_guest": 6}}, "-2": {"nearest_atoms_Å": {"B": [1.81, 1.82, 1.87, 1.89], "N": [1.94, 1.96, 1.97, 1.98, 1.99, 2.0]}, "largest_move_of_a_host_atom_Å": 0.64, "the_cell's_moment_μB": 0, "highest_filled_orbital": {"eV": 3.18, "percent_on_the_guest": 38}, "lowest_empty_orbital": {"eV": 6.63, "percent_on_the_guest": 2}}}}, "DD-RSH-CAM": {"moments_and_shares": "Hirshfeld's and Voronoi's, in our DFT code", "by_charge": {"+3": {"nearest_atoms_Å": {"N": [1.85, 1.85, 1.86, 1.96, 1.96, 1.97], "B": [1.92, 1.92, 1.92, 1.92]}, "largest_move_of_a_host_atom_Å": 0.51, "the_cell's_moment_μB": 3, "moment_on_the_guest_μB": 2.31, "highest_filled_orbital": {"eV": -0.41, "percent_on_the_guest": 0}, "lowest_empty_orbital": {"eV": 3.75, "percent_on_the_guest": 39}}, "+2": {"nearest_atoms_Å": {"B": [1.83, 1.83, 1.88, 1.89], "N": [1.87, 1.88, 1.91, 1.94, 1.96, 1.96]}, "largest_move_of_a_host_atom_Å": 0.45, "the_cell's_moment_μB": 2, "moment_on_the_guest_μB": 1.53, "highest_filled_orbital": {"eV": 0.45, "percent_on_the_guest": 48}, "lowest_empty_orbital": {"eV": 4.38, "percent_on_the_guest": 39}}, "+1": {"nearest_atoms_Å": {"B": [1.78, 1.78, 1.87, 1.87], "N": [1.9, 1.91, 1.91, 1.95, 1.98, 1.98]}, "largest_move_of_a_host_atom_Å": 0.49, "the_cell's_moment_μB": 1, "moment_on_the_guest_μB": 0.8, "highest_filled_orbital": {"eV": 1.48, "percent_on_the_guest": 48}, "lowest_empty_orbital": {"eV": 5.49, "percent_on_the_guest": 42}}, "0": {"nearest_atoms_Å": {"B": [1.77, 1.79, 1.8, 1.82], "N": [1.94, 1.95, 1.95, 1.97, 1.98, 1.98]}, "largest_move_of_a_host_atom_Å": 0.42, "the_cell's_moment_μB": 0, "highest_filled_orbital": {"eV": 2.24, "percent_on_the_guest": 47}, "lowest_empty_orbital": {"eV": 7.12, "percent_on_the_guest": 4}}, "-2": {"nearest_atoms_Å": {"B": [1.81, 1.81, 1.86, 1.89], "N": [1.94, 1.96, 1.97, 1.98, 1.99, 2.0]}, "largest_move_of_a_host_atom_Å": 0.64, "the_cell's_moment_μB": 0, "highest_filled_orbital": {"eV": 3.17, "percent_on_the_guest": 34}, "lowest_empty_orbital": {"eV": 7.42, "percent_on_the_guest": 2}}}}}, "structure": {"host": {"relaxed_in": "r²SCAN", "relaxed_by": "our DFT code", "cell": {"a": 3.61}, "sites": [["B", "4a", 0, 0, 0], ["N", "4c", 0.25, 0.25, 0.25]], "starting_structure": "a measured one from the Crystallography Open Database"}, "defect_in_r²SCAN": {"supercell_vectors_Å": [[-7.219, 0.0, 7.219], [0.0, 7.219, 7.219], [-7.219, 7.219, 0.0]], "the_16_nearest_atoms_from_the_guest_by_charge_Å": {"+3": [["N", 1.84, -0.03, -0.21], ["N", -0.01, 0.18, 1.85], ["N", -0.18, -1.86, -0.03], ["B", 1.1, -0.85, -1.27], ["B", 0.77, 1.28, 1.14], ["B", -1.29, -1.14, 0.76], ["B", -1.11, 1.07, -1.12], ["N", -0.08, 1.94, -0.05], ["N", -1.95, 0.03, -0.09], ["N", -0.06, 0.06, -1.96], ["B", 2.66, -0.88, 0.81], ["B", 0.85, -0.84, 2.66], ["B", 0.82, -2.69, 0.85], ["N", 1.71, -1.73, 1.7], ["B", 2.68, 0.98, -1.03], ["B", -1.02, 1.01, 2.68]], "+2": [["B", 1.16, -1.22, -0.7], ["B", 1.16, 0.7, 1.22], ["B", -0.95, 1.14, -1.13], ["N", -0.13, 0.08, -1.87], ["N", -0.13, 1.87, -0.08], ["B", -1.06, -1.09, 1.11], ["N", -1.9, -0.14, 0.15], ["N", 1.94, -0.14, 0.14], ["N", 0.02, -1.96, 0.1], ["N", 0.02, -0.1, 1.97], ["B", 0.9, 0.86, -2.67], ["B", 0.9, 2.68, -0.86], ["B", -0.94, -0.96, -2.65], ["B", -0.94, 2.66, 0.96], ["B", 2.75, 0.84, -0.84], ["N", 1.8, 1.72, -1.72]], "+1": [["B", 1.12, -1.2, -0.71], ["B", 1.12, 0.7, 1.2], ["B", -1.01, -1.1, 1.11], ["B", -0.84, 1.18, -1.18], ["N", -1.89, -0.17, 0.17], ["N", -0.1, 0.12, -1.91], ["N", -0.1, 1.91, -0.12], ["N", 1.95, -0.14, 0.14], ["N", 0.03, -0.12, 1.98], ["N", 0.03, -1.99, 0.11], ["B", -0.91, 2.66, 0.93], ["B", -0.91, -0.93, -2.66], ["B", 0.92, 2.69, -0.88], ["B", 0.92, 0.87, -2.69], ["B", 2.75, 0.84, -0.84], ["B", -2.71, 0.81, 0.99]], "0": [["B", 1.11, -0.75, -1.17], ["B", 1.13, 1.19, 0.73], ["B", -1.1, 0.94, -1.08], ["B", -0.81, -1.17, 1.15], ["N", -0.06, -0.15, 1.93], ["N", -0.06, -1.95, 0.12], ["N", -1.94, 0.12, -0.18], ["N", 1.96, 0.1, -0.11], ["N", 0.12, 1.98, -0.04], ["N", 0.05, 0.04, -1.99], ["B", -0.89, 0.88, 2.67], ["B", -0.89, -2.69, -0.91], ["B", -2.7, 0.94, 0.82], ["B", 0.94, -0.91, 2.7], ["B", 0.93, -2.72, 0.88], ["B", 2.76, -0.87, 0.85]]}}}, "notes": {"on all the methods": ["Charges from +4 to −2 were calculated, in a supercell of 128 atoms whose images lie 10.2 Å apart. There, at one mean-value k-point, away from Γ, VASP relaxed 118 defect structures with PBEsol, and then, with r²SCAN, the best at each charge that the defect held. A relaxation stops, often at its first step in the second functional, once it is predicted to gain under 4 meV more in the first or 8 meV in the second (16 after its first step), and that gain is counted. One that runs out of steps may have up to 50 meV left. The size correction (after Kumagai and Oba) uses a static permittivity of 6.9. Of the structures in PBEsol, 72 began from random places, at charges of +3, +2, +1, 0, −1 and −2. Where PBEsol left other forms near the best there, the lowest few were relaxed in r²SCAN too. Last, two in PBEsol began from the best structure of a nearby charge. That stage, with its finds carried to nearby charges, lowered the first supercell's own state by 0.12 eV at +3 and 0.06 eV at 0.", "Only its likeliest places and some random ones were calculated, so a lower one may have been missed.", "A guest that takes a host atom's site, and leaves that atom between the others, can count as this defect too, but the search often misses such forms. The values aren't compared with those of the two as separate defects, which may cost less.", "Only the nearest neighbours are listed, so longer bonds may be left out.", "Every value leaves out spin–orbit coupling, which in r²SCAN hardly changes the host's gap.", "The host was relaxed with its symmetry kept. On a coarser k-mesh that both codes took, VASP's gap with the supercell's PAW files differs from our DFT code's in HSE06 by −0.008 eV (−0.1%), and in DD-RSH-CAM by −0.005 eV (−0.1%).", "DD-RSH-CAM's share of exact exchange comes from the electronic permittivity in r²SCAN, and wasn't made self-consistent. Fitted to the screening in the random-phase approximation on r²SCAN's bands, its inverse range is 1.65 Å⁻¹.", "The search can still miss a lower structure. In 91 settled defects of a random sample, twelve further random starting structures at each charge that they held lowered the least energy at some Fermi level by over 0.1 eV in 11, in r²SCAN's first supercell. The median of those falls was 0.4 eV (17% of the gap), and the largest 1.9 eV. Counting unstable charges too, 27 of 424 states fell by over 0.1 eV. This record's values include no such further random structures.", "At a charge of +3 and 0, the stage with random starts replaced the search's earlier state, for a gain of under 0.5 eV. That earlier state didn't go on to any larger supercell or hybrid, where it could be the lower. ", "To scale any error here, 0.1 eV is 1.7% of this crystal's gap in HSE06. The tests and other runs of ours that the methods' notes cite mostly used earlier builds of the programs."], "on r²SCAN": ["Aligned by the mean electrostatic potential, HSE06's valence-band top lies 0.70 eV below r²SCAN's, and its conduction-band bottom 0.11 eV above r²SCAN's, whose gap is 4.98 eV with the supercell's settings. Unless it is said below, a deep level stays put while those edges move, so its depth changes by that edge's shift.", "With r²SCAN, VASP also relaxed the states that are stable or nearly so in a larger supercell, of 280 atoms whose images lie 13.0 Å apart, and corrected them likewise. That changed their energies by −0.28 eV at +3, −0.26 eV at +2, −0.29 eV at +1, −0.25 eV at 0, −0.35 eV at −1 and −0.44 eV at −2. The results include those changes, while the structures and the relaxation that follows a capture are the first cell's. Any other charge takes the change of the nearest one that was repeated. Counting from the valence-band top, the first cell alone gave (+3/+2) at 0.29 eV; (+2/+1) at 1.65 eV; (+1/0) at 3.00 eV. A still larger cell might move the formation energy by up to as much again, either way.", "No negative state was found to be stable in the gap (though the crossing (0/−2) lies only 0.01 eV inside the conduction band).", "At a charge of +3, with three unpaired electrons and 78% of the atoms' spin on one Cr, it has 6 N at 1.86 to 1.96 Å and 4 B at 1.88 Å. At a charge of +2, with two unpaired electrons and 77% of the atoms' spin on one Cr, it has 4 B at 1.82 to 1.88 Å and 6 N at 1.88 to 1.97 Å. At a charge of +1, with one unpaired electron and 75% of the atoms' spin on one Cr, it has 4 B at 1.78 to 1.87 Å and 6 N at 1.90 to 1.99 Å. At a charge of 0, it has 4 B at 1.78 to 1.83 Å and 6 N at 1.94 to 1.99 Å.", "At a charge of −2 it or the atoms near it can rearrange, but the best such structure that was found misses being stable by 0.03 eV where it comes nearest: it has 4 B at 1.82 to 1.89 Å and 6 N at 1.94 to 2.01 Å.", "At a charge of 0 the defect can capture a hole from the valence-band top, which frees 3.04 eV. The atoms then move, by 1.0 amu^½ Å in mass-weighted distance, and give 0.61 eV to phonons, so the emission peaks at 2.43 eV. Of that relaxation, 0.17 eV is the correction for the cell's size, mostly for the ions' polarisation beyond it. The motion and its forces are only those within the cell. By the forces that set off that motion, the phonons' mean energy is 132 meV, and so the Huang–Rhys factor is 4.6. That makes the band 0.67 eV wide at half its height in the cold, and 0.67 eV at 300 K. The two states' parabolas cross 2.4 eV up, which is the classical barrier to capture without light. Any error in HSE06's gap passes into these energies. Stiff modes rule the phonons' mean energy, so the Huang–Rhys factor is a lower bound. This isn't the light of a transition within Cr's own d or f shells, which wasn't calculated. In our tests of an earlier version of this method in GaN, emission peaks were 0.15 to 0.9 eV too low, or 4 to 26% of its gap.", "Where Cr has a partly filled d or f shell, its levels are less sure, since r²SCAN misplaces such a shell.", "With the Fermi level at the valence-band top, the formation energy is 9.90 eV at a charge of +4. By these runs that charge is never stable, and in a larger cell the defect may not keep it.", "The size correction reaches 3.5 eV in the first supercell, so the energy at a charge of +3 and +2 is less sure. The level (+3/+2) lies inside r²SCAN's own valence band, and would leave the gap if it moved with that edge to HSE06's. HSE06 often makes so wide a gap too narrow, by a few tenths of an eV or, in the widest, by over 2 eV, so levels may lie further from one edge or both than is given, and one just inside the true gap may be missed. The edges' error also passes into the formation energies of charged states, and of those with a shallow or localised carrier.", "The chemical potentials rest on energies at 0 K in r²SCAN, by our DFT code, of the elements, the host and any competing phases, each relaxed within its symmetry and searched for lower magnetic states in small cells. Those phases were picked from lists of known and predicted crystals by earlier calculations and learned potentials' estimates, so one may have been missed. Unmeasured cells that seem to be only the host with a little of the guest weren't counted."], "on HSE06": ["Our DFT code then relaxed the perfect cell and eight of the defect's structures in HSE06, on the same lattice. The perfect cell's atoms hardly moved. The valence-band top is the perfect cell's highest level, moved by HSE06's step from its k-point to the true top, and the gap of 5.8 eV is HSE06's by our DFT code.", "At each structure's end our DFT code searched for a lower electronic state, with the net spin free. The atoms were held in that search, so it can miss a state that is lower only once they have moved. For the states that count it found none more than 0.03 eV lower.", "With r²SCAN, VASP also relaxed the states that are stable or nearly so in a larger supercell, of 280 atoms whose images lie 13.0 Å apart, and corrected them likewise. That changed their energies by −0.28 eV at +3, −0.26 eV at +2, −0.29 eV at +1, −0.25 eV at 0, −0.35 eV at −1 and −0.44 eV at −2. HSE06 wasn't run in that cell, and its energies at those charges are given the same changes. Any other charge takes the change of the nearest one that was repeated.", "As the Fermi level rises through the gap, the defect's charge goes from +3 to +2, then +1, then 0, then −2. (+3/+2) lies 0.10 eV above the valence-band top and 5.69 eV below the conduction-band bottom. (+2/+1) lies 1.46 eV above the valence-band top and 4.33 eV below the conduction-band bottom. (+1/0) lies 3.00 eV above the valence-band top and 2.79 eV below the conduction-band bottom. (0/−2) lies 5.70 eV above the valence-band top and 0.09 eV below the conduction-band bottom. It takes more than one electron at once (negative U), and there the charge −1 lies 0.27 eV higher.", "Counting from the valence-band top, the study from r²SCAN's energies, in the same gap, has (+3/+2) at 0.31 eV; (+2/+1) at 1.61 eV; (+1/0) at 3.04 eV.", "At a charge of +3, with three unpaired electrons and 71% of the atoms' spin on one Cr, it has 6 N at 1.85 to 1.96 Å and 4 B at 1.89 Å. At a charge of +2, with two unpaired electrons and 72% of the atoms' spin on one Cr, it has 4 B at 1.83 to 1.89 Å and 6 N at 1.87 to 1.96 Å. At a charge of +1, with one unpaired electron and 73% of the atoms' spin on one Cr, it has 4 B at 1.79 to 1.87 Å and 6 N at 1.90 to 1.98 Å. At a charge of 0, it has 4 B at 1.78 to 1.83 Å and 6 N at 1.94 to 1.99 Å. At a charge of −2, it has 4 B at 1.81 to 1.89 Å and 6 N at 1.94 to 2.00 Å.", "The defect's own relaxation in HSE06 gained 0.03 eV at +4, 0.02 eV at +3, 0.01 eV at +2, 0.01 eV at +1, 0.00 eV at 0, 0.01 eV at −1 and 0.01 eV at −2.", "At a charge of 0 the defect can capture a hole from the valence-band top, which frees 3.00 eV. The atoms then move, by 1.0 amu^½ Å in mass-weighted distance, and give 0.66 eV to phonons, so the emission peaks at 2.33 eV. Of that relaxation, 0.17 eV is the correction for the cell's size, mostly for the ions' polarisation beyond it. The motion and its forces are only those within the cell. By the forces that set off that motion, the phonons' mean energy is 130 meV, and so the Huang–Rhys factor is 5.1. That makes the band 0.69 eV wide at half its height in the cold, and 0.70 eV at 300 K. The two states' parabolas cross 2.1 eV up, which is the classical barrier to capture without light. Any error in HSE06's gap passes into these energies. Stiff modes rule the phonons' mean energy, so the Huang–Rhys factor is a lower bound. This isn't the light of a transition within Cr's own d or f shells, which wasn't calculated. This hybrid's light, as it's calculated here, wasn't checked against measurement.", "Where Cr has a partly filled d or f shell, its levels are less sure, since its starting structures and spins come from semilocal functionals, and a hybrid too can misplace such a shell. That near the valence-band top, and at so high a charge, (+3/+2) may not lie in the gap at all, given the error of the correction for the cell's size. That near the conduction-band bottom, and at so high a charge, (0/−2) may not lie in the gap at all, given the error of the correction for the cell's size.", "HSE06 often makes so wide a gap too narrow, by a few tenths of an eV or, in the widest, by over 2 eV, so levels may lie further from one edge or both than is given, and one just inside the true gap may be missed."], "on DD-RSH-CAM": ["Our DFT code then relaxed the perfect cell and eight of the defect's structures in DD-RSH-CAM, on the same lattice. The perfect cell's atoms hardly moved. The valence-band top is the perfect cell's highest level, moved by DD-RSH-CAM's step from its k-point to the true top, and the gap of 6.5 eV is DD-RSH-CAM's by our DFT code. DD-RSH-CAM's share of exact exchange falls from 100% at short range to 22% at long range, which is the inverse of the crystal's electronic permittivity, and is half way between at 0.3 Å.", "At each structure's end our DFT code searched for a lower electronic state, with the net spin free. The atoms were held in that search, so it can miss a state that is lower only once they have moved. For the states that count it found none more than 0.03 eV lower.", "With r²SCAN, VASP also relaxed the states that are stable or nearly so in a larger supercell, of 280 atoms whose images lie 13.0 Å apart, and corrected them likewise. That changed their energies by −0.28 eV at +3, −0.26 eV at +2, −0.29 eV at +1, −0.25 eV at 0, −0.35 eV at −1 and −0.44 eV at −2. DD-RSH-CAM wasn't run in that cell, and its energies at those charges are given the same changes. Any other charge takes the change of the nearest one that was repeated.", "As the Fermi level rises through the gap, the defect's charge goes from +3 to +2, then +1, then 0, then −2. (+3/+2) lies 0.89 eV above the valence-band top and 5.65 eV below the conduction-band bottom. (+2/+1) lies 2.16 eV above the valence-band top and 4.38 eV below the conduction-band bottom. (+1/0) lies 3.69 eV above the valence-band top and 2.85 eV below the conduction-band bottom. (0/−2) lies 6.21 eV above the valence-band top and 0.33 eV below the conduction-band bottom. It takes more than one electron at once (negative U), and there the charge −1 lies 0.28 eV higher.", "Counting from the valence-band top, the study from r²SCAN's energies, in HSE06's gap of 5.8 eV, has (+3/+2) at 0.31 eV; (+2/+1) at 1.61 eV; (+1/0) at 3.04 eV. That puts (+3/+2) 5.48 eV, (+2/+1) 4.18 eV and (+1/0) 2.75 eV below HSE06's conduction-band bottom.", "At a charge of +3, with three unpaired electrons and 77% of the atoms' spin on one Cr, it has 6 N at 1.85 to 1.97 Å and 4 B at 1.92 Å. At a charge of +2, with two unpaired electrons and 76% of the atoms' spin on one Cr, it has 4 B at 1.83 to 1.89 Å and 6 N at 1.87 to 1.96 Å. At a charge of +1, with one unpaired electron and 77% of the atoms' spin on one Cr, it has 4 B at 1.78 to 1.87 Å and 6 N at 1.90 to 1.98 Å. At a charge of 0, it has 4 B at 1.77 to 1.82 Å and 6 N at 1.94 to 1.98 Å. At a charge of −2, it has 4 B at 1.81 to 1.89 Å and 6 N at 1.94 to 2.00 Å.", "The defect's own relaxation in DD-RSH-CAM gained 0.05 eV at +4, 0.07 eV at +3, 0.02 eV at +2, 0.02 eV at +1, 0.01 eV at 0, 0.02 eV at −1 and 0.01 eV at −2.", "At a charge of 0 the defect can capture a hole from the valence-band top, which frees 3.69 eV. The atoms then move, by 1.0 amu^½ Å in mass-weighted distance, and give 0.68 eV to phonons, so the emission peaks at 3.00 eV. Of that relaxation, 0.18 eV is the correction for the cell's size, mostly for the ions' polarisation beyond it. The motion and its forces are only those within the cell. By the forces that set off that motion, the phonons' mean energy is 135 meV, and so the Huang–Rhys factor is 5.1. That makes the band 0.71 eV wide at half its height in the cold, and 0.72 eV at 300 K. The two states' parabolas cross 3.3 eV up, which is the classical barrier to capture without light. Any error in DD-RSH-CAM's gap passes into these energies. Stiff modes rule the phonons' mean energy, so the Huang–Rhys factor is a lower bound. This isn't the light of a transition within Cr's own d or f shells, which wasn't calculated. This hybrid's light, as it's calculated here, wasn't checked against measurement.", "Where Cr has a partly filled d or f shell, its levels are less sure, since its starting structures and spins come from semilocal functionals, and a hybrid too can misplace such a shell."]}, "run_times": ["HSE06 single point, with a search for lower states, in our DFT code, 2 runs (128 to 129 atoms): 215 to 1,485 s each on 8 vCPUs (AMD EPYC, Intel Xeon).", "HSE06 relaxation, with a search for lower states, in our DFT code, 10 runs (128 to 129 atoms): 81 to 1,844 s each on 8 vCPUs (AMD EPYC, Intel Xeon).", "HSE06 band edges of the host in our DFT code (2 atoms): 5 s on 16 vCPUs (AMD EPYC).", "DD-RSH-CAM single point, with a search for lower states, in our DFT code, 2 runs (128 to 129 atoms): 271 to 2,683 s each on 8 vCPUs (AMD EPYC, Intel Xeon).", "DD-RSH-CAM relaxation, with a search for lower states, in our DFT code, 10 runs (128 to 129 atoms): 178 to 2,943 s each on 8 vCPUs (AMD EPYC, Intel Xeon).", "DD-RSH-CAM band edges of the host in our DFT code (2 atoms): 8 s on 16 vCPUs (AMD EPYC).", "HSE06 single point of a reference in our DFT code (2 atoms): 151 s on 8 vCPUs (Intel Xeon).", "r²SCAN single point, with a search for lower states, in our DFT code, 5 runs (128 to 129 atoms): 38 to 167 s each on 8 vCPUs (AMD EPYC, Intel Xeon).", "r²SCAN single point of a reference in our DFT code (2 atoms): 21 s on 8 vCPUs (Intel Xeon).", "G₀W₀ of the host in our DFT code (2 atoms): 7 s on 16 vCPUs (AMD EPYC).", "G₀W₀ of a doped supercell in our DFT code (129 atoms): 59 s on 16 vCPUs (AMD EPYC)."]}